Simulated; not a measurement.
{"formula": "C8H6Br2CuN2", "space_group": "C2/m", "property": "refractive index and optical absorption", "method": {"name": "r²SCAN+rVV10 by independent particles, moved to HSE06's gap, without excitons, local fields, phonons or spin–orbit coupling", "program": "dft", "known_error": "We have no test on magnets, and in our tests on 54 other crystals with direct gaps over 1.2 eV, it missed the refractive index measured below the gap by 3% on average."}, "notes": ["The onsets share the error of HSE06's gap. In our tests on 44 magnetic insulators of 3d metals, HSE06 missed the measured gap, mostly an edge of absorption, by 0.7 eV on average, and was usually too wide.", "The remaining notes are on the crystal's structure and ground state.", "r²SCAN binds monovalent Cu in halides too weakly against divalent Cu and the metal, by 0.3 to 0.5 eV for each Cu atom in our tests against measurement. So it makes the real CuCl, CuBr and CuI unstable, and halides with less Cu too stable.", "Without a U, the gap in r²SCAN+rVV10 of a compound with moments on an open d shell can be several times too narrow.", "r²SCAN+rVV10 can choose the wrong magnetic order, or give one to a crystal that really has none."], "caution": "Some of these results are doubtful; see the notes after them.", "values": {"refractive_index_at_long_wavelengths": 2.0, "electronic_permittivity": 3.99, "refractive_index_at_589_nm": 2.11, "refractive_index_at_589_nm_by_polarisation": {"at 34° from a": 1.94, "along b": 2.14, "at 52° from c": 2.23}, "birefringence_at_long_wavelengths": 0.271, "birefringence_at_589_nm": 0.286, "abbe_number": null, "onset_of_direct_absorption_at_1_per_μm_eV": 2.69, "onset_above_band_gap_eV": 0.03, "onset_of_direct_absorption_at_10_per_μm_eV": 2.72, "direct_absorption_at_589_nm_per_μm": 0, "efficiency_of_an_ideal_solar_cell_0.5_μm_thick_by_direct_absorption_percent": 6.3}, "structure": {"cell": {"a": 12.794, "b": 6.91, "c": 10.337, "beta": 107.45}, "sites": [["Cu", "4i", 0.0418, 0, 0.3399], ["C", "8j", 0.023, 0.3962, 0.7797], ["C", "8j", 0.0862, 0.2977, 0.8954], ["C", "8j", 0.1044, 0.3982, 0.4304], ["C", "8j", 0.1461, 0.3984, 0.0074], ["N", "8j", 0.0402, 0.2966, 0.3301], ["H", "8j", 0.0846, 0.1412, 0.8956], ["H", "8j", 0.1568, 0.3217, 0.5171], ["H", "8j", 0.1923, 0.3206, 0.0974], ["Br", "4i", 0.1412, 0, 0.6323], ["Br", "4i", 0.1923, 0, 0.2482]], "relaxed_in": "r²SCAN+rVV10", "starting_structure": "a measured one from the Crystallography Open Database"}, "ground_state": {"method": "r²SCAN+rVV10", "program": "dft", "energy_above_hull_meV_per_atom": 248, "magnetic_order": "antiferromagnetic"}, "notes_on_the_results": {"notes": ["Every transition is moved up by 1.45 eV, which makes the least direct gap 2.69 eV, as in HSE06. The band gap in HSE06 is 2.66 eV, and without phonons nothing is absorbed between the two.", "The transition across r²SCAN+rVV10's least direct gap is forbidden or nearly so: its Kane energy 2|p|²/m is under 0.01 eV. The first transition at that point whose mean Kane energy is 1 eV or more lies 2.07 eV higher. But absorption is strong just above that gap, so the transition across the least direct gap doesn't describe the edge.", "The polarisations' onsets lie close together: their spread, from where one reaches 1 per μm to where all do, is 0.03 eV.", "Up to 10 eV, the mean ε₂, smoothed by 0.1 eV, has 6 peaks, of which the lowest in energy and the most prominent are 3.2 at 4.1 eV, 5.1 at 4.8 eV, 3.3 at 6.7 eV and 2.3 at 8.6 eV.", "The mean index rises by 0.1442 from 656 to 486 nm, for an Abbe number of 7.7, which doesn't count, since the crystal absorbs at or near those wavelengths.", "Sunlight (AM1.5G) offers 4.4 mA/cm² above the band gap of 2.66 eV, of which a film 500 nm thick on a mirror, with no reflection at its front, absorbs 2.9. With only the radiative loss of a perfect absorber with that gap, a film's efficiency would be 6.3%. That is as uncertain as the absorption near the edge.", "The shift exceeds the gap that it corrects, so the strength of the absorption near the edge is uncertain. Where that absorption is strong, the index is uncertain too, even at long wavelengths. In a magnet one shift for all transitions is crude, and those within an ion's own shell, which colour many such crystals, are missing. Local fields would lower the index and the absorption most for light polarised perpendicular to its chains."]}, "run_times": {"this_property": ["HSE06 single point with band energies (76 atoms, 8 k-points, bands at 7 k-points, spin-polarised): 2.2 min on 32 vCPUs (AMD EPYC).", "r²SCAN+rVV10 single point with independent-particle optics, 2 runs (76 atoms, 60 k-points, spin-polarised): 3.1 min (1 k-point for the optics, 93 empty bands) and 91 min (199 empty bands, k·p interpolation between the k-points) on 16 vCPUs (AMD EPYC).", "Together these used 26 vCPU-hours."]}}